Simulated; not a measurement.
{"material": "amorphous Ta₀.₈Sn₀.₂O₂.₄ on monolayer WSe₂", "family": "amorphous insulators on monolayer channels", "design": {"channel": "WSe2", "host": "Ta", "guest": "Sn", "share": 0.2, "nitrogen": 0}, "what": "one periodic stack of amorphous Ta₀.₈Sn₀.₂O₂.₄ and monolayer WSe₂, with two interfaces", "formula": "Sn7Ta28W12H8O88Se24", "method": "A stack is periodic, with one perfect trigonal prismatic sheet of 12 formula units between the two faces of a film of the insulator. The film was melted and quenched alone by the learned potential PET-MAD, with every mass set to 25 u, and four hydrogens on each face, which extra anions balance (two H₂O in an oxide). Restraints kept it within 21 Å, the anions apart, and each hydrogen on an anion near its face. That potential, with D3's dispersion, laid the sheet on the film and set the stack's height. Then r²SCAN+rVV10 relaxed its atoms for up to about eight steps at Γ, and r²SCAN at one other k-point lined up the sheet and the film's middle by the potentials at their atoms. The insulator's edges are medians over 6 cells of the glass alone, which PET-MAD quenched and r²SCAN relaxed. They are from PBE0 with 1/ε∞ of exact exchange, in one snapshot of PET-MAD's zero-point and 300 K vibrations. The sheet is cut from the 2H crystal, as r²SCAN+rVV10 relaxes that. Its edges are the free sheet's in HSE06, each moved as spin–orbit coupling moves r²SCAN's. The code is our DFT code, but for the crystal, the spin–orbit shifts and the glass's ε∞, which are VASP's.", "check_against_measurements": {"summary": "This method failed its check, against 20 barriers for holes by photoemission on MoS₂ and WS₂ of one or more layers. A change of insulator was 1.31 eV off (root mean square), where 0.5 was allowed and predicting no change gives 1.28. The values were 1.0 eV off, and the worst, one each of TiO₂ and ZnO, 2.5 eV. Three changes of channel on silica were 0.95 eV off, against 0.57. Six conduction edges by internal photoemission were from 0.4 eV too low to 1.4 eV too high. These figures are from before hydrogen was tethered to the anions in the melt. The channel's gap, which the barrier for electrons subtracts, is unchecked, as are the density, the permittivity and the bonds.", "properties": {}}, "caveats": ["The barriers rest on the dipoles of the film's faces, which the potential and the assumed amount of hydrogen set, and the standard errors leave that out. The potential feels no long-range field, and nothing keeps a film unpolarised. So a stack's barriers are for the film's middle, between faces whose own can differ by 2 eV. An insulator that is grown on a sheet may meet it quite differently, and its screening of the sheet's gap isn't included.", "A stack has a gap if r²SCAN gives it over 0.3 eV at its one k-point. The others are averaged in, and the mean is unsound if they are the majority.", "By our own rule, a cell is partly crystallised if its cations' strongest Bragg peak is over half a perfect crystal's. Glassy ones have 0.15 to 0.4 of it, and some lie between.", "The hybrid's gaps of these glasses can miss those of real films by about 2 eV either way. Silica's is 9.9 eV against a measured 8.9 (Afanas'ev and Stesmans, 2000).", "The quick quench leaves defects in some films, such as molecules of water, or silicon with under four anions."], "this_stack": {"electron_barrier_ev": 0.977, "hole_barrier_ev": 2.784, "r2scan_gap_at_one_k_point_ev": 2.294}, "mean_of_all_stacks": {"electron_barrier_ev": 0.454, "hole_barrier_ev": 3.307, "percent_with_a_gap": 93.75}, "partly_crystallised": false, "strongest_bragg_peak_of_the_cations": 0.233, "closest_pair_across_without_hydrogen": {"atoms": "Se–O", "angstrom": 2.99}, "hydrogens_on_no_anion": 0, "oxygens_with_two_or_more_hydrogens": 1, "quench_ps": 14.7, "structure_from_learned_potential": {"lattice_angstrom": [[11.424, 0.0, 0.0], [-5.712, 9.894, 0.0], [0.0, 0.0, 26.2]], "sites_fractional": [["W", 0.1583, 0.6607, 0.067], ["Se", 0.8272, 0.3286, 0.0032], ["Se", 0.8238, 0.3273, 0.1306], ["W", 0.3255, 0.9944, 0.0665], ["Se", 0.9924, 0.6604, 0.0032], ["Se", 0.992, 0.6607, 0.1305], ["W", 0.1601, 0.1606, 0.0675], ["Se", 0.8262, 0.8278, 0.0044], ["Se", 0.827, 0.8264, 0.1293], ["W", 0.3257, 0.4942, 0.0672], ["Se", 0.992, 0.1603, 0.0053], ["Se", 0.9915, 0.16, 0.1309], ["W", 0.4908, 0.8271, 0.0663], ["Se", 0.1582, 0.4931, 0.0042], ["Se", 0.1592, 0.4949, 0.1309], ["W", 0.4919, 0.3272, 0.0668], ["Se", 0.1593, 0.995, 0.0031], ["Se", 0.1597, 0.9936, 0.1307], ["W", 0.6583, 0.6598, 0.0669], ["Se", 0.325, 0.3275, 0.0036], ["Se", 0.3263, 0.3279, 0.1307], ["W", 0.8247, 0.994, 0.0672], ["Se", 0.492, 0.6601, 0.0034], ["Se", 0.4928, 0.6621, 0.1302], ["W", 0.6582, 0.1629, 0.066], ["Se", 0.3246, 0.8267, 0.003], ["Se", 0.3252, 0.8278, 0.1299], ["W", 0.8253, 0.494, 0.0669], ["Se", 0.4914, 0.1613, 0.0025], ["Se", 0.4919, 0.1608, 0.1301], ["W", 0.9945, 0.8276, 0.0668], ["Se", 0.6589, 0.4943, 0.0033], ["Se", 0.6586, 0.4939, 0.1304], ["W", 0.9917, 0.3281, 0.0678], ["Se", 0.6589, 0.9942, 0.0031], ["Se", 0.6564, 0.9963, 0.1284], ["Ta", 0.2258, 0.2473, 0.7556], ["O", 0.8099, 0.7512, 0.681], ["O", 0.4822, 0.0933, 0.6969], ["O", 0.7577, 0.5746, 0.8035], ["O", 0.3152, 0.0354, 0.8375], ["Ta", 0.0794, 0.8567, 0.3056], ["O", 0.1599, 0.9373, 0.6573], ["O", 0.7169, 0.4468, 0.4991], ["O", 0.5398, 0.5096, 0.6088], ["O", 0.7381, 0.1792, 0.69], ["O", 0.867, 0.7539, 0.4498], ["Ta", 0.8722, 0.6835, 0.3885], ["O", 0.2946, 0.5304, 0.8926], ["Ta", 0.5817, 0.9957, 0.6891], ["O", 0.2846, 0.6154, 0.7821], ["Ta", 0.0024, 0.1872, 0.8232], ["O", 0.2214, 0.3841, 0.6055], ["O", 0.6311, 0.0839, 0.3224], ["Ta", 0.3327, 0.6652, 0.3828], ["Ta", 0.1559, 0.6744, 0.5056], ["O", 0.359, 0.2587, 0.6559], ["O", 0.2308, 0.081, 0.7364], ["Ta", 0.3688, 0.4414, 0.6457], ["O", 0.1564, 0.0362, 0.3382], ["O", 0.4873, 0.8928, 0.2422], ["Sn", 0.2112, 0.2657, 0.4798], ["O", 0.6506, 0.3255, 0.7746], ["O", 0.1129, 0.0974, 0.8203], ["O", 0.4966, 0.1498, 0.266], ["O", 0.2912, 0.3987, 0.7129], ["O", 0.0004, 0.685, 0.5113], ["Ta", 0.0978, 0.3996, 0.5545], ["O", 0.7776, 0.7615, 0.8842], ["O", 0.1854, 0.342, 0.8069], ["O", 0.275, 0.1921, 0.5324], ["O", 0.8776, 0.8075, 0.3388], ["O", 0.0653, 0.7843, 0.3729], ["O", 0.9756, 0.8742, 0.2517], ["Ta", 0.3017, 0.0422, 0.5224], ["O", 0.3753, 0.0687, 0.5931], ["O", 0.2442, 0.4382, 0.506], ["O", 0.913, 0.2791, 0.7951], ["Ta", 0.012, 0.8587, 0.6116], ["O", 0.7136, 0.7889, 0.7852], ["O", 0.5032, 0.5411, 0.8132], ["Ta", 0.3913, 0.6075, 0.8317], ["Sn", 0.7984, 0.8506, 0.2777], ["Ta", 0.1587, 0.9492, 0.796], ["O", 0.2226, 0.6301, 0.5685], ["O", 0.2563, 0.0365, 0.4475], ["Sn", 0.8836, 0.1393, 0.4684], ["Ta", 0.2986, 0.1328, 0.385], ["O", 0.625, 0.676, 0.289], ["O", 0.587, 0.929, 0.6265], ["O", 0.3983, 0.5511, 0.357], ["O", 0.4899, 0.7834, 0.5396], ["O", 0.8488, 0.1771, 0.3956], ["O", 0.7657, 0.2151, 0.4866], ["Sn", 0.8072, 0.6415, 0.5129], ["O", 0.3237, 0.2897, 0.4205], ["Ta", 0.8276, 0.1771, 0.3272], ["Ta", 0.7762, 0.2727, 0.7525], ["O", 0.8913, 0.4409, 0.7209], ["Ta", 0.6526, 0.2784, 0.4691], ["O", 0.998, 0.6418, 0.2881], ["Ta", 0.8435, 0.7573, 0.8181], ["Ta", 0.7073, 0.5925, 0.6444], ["O", 0.3825, 0.4465, 0.2623], ["O", 0.0258, 0.1484, 0.7387], ["O", 0.6282, 0.2842, 0.3999], ["O", 0.1556, 0.5651, 0.3512], ["Ta", 0.5404, 0.5163, 0.3287], ["O", 0.7829, 0.3358, 0.3155], ["O", 0.4044, 0.2976, 0.784], ["O", 0.8278, 0.0245, 0.8294], ["Sn", 0.3997, 0.7588, 0.6061], ["O", 0.7045, 0.8814, 0.2187], ["O", 0.8177, 0.7107, 0.5837], ["O", 0.985, 0.4077, 0.6111], ["Ta", 0.3368, 0.087, 0.6607], ["O", 0.28, 0.8621, 0.5204], ["O", 0.4905, 0.1532, 0.4982], ["O", 0.1062, 0.9362, 0.5538], ["O", 0.9898, 0.338, 0.3047], ["O", 0.5147, 0.7922, 0.8418], ["Sn", 0.9008, 0.9564, 0.7074], ["Ta", 0.9767, 0.4983, 0.3275], ["O", 0.7304, 0.96, 0.7207], ["O", 0.1451, 0.5903, 0.6877], ["O", 0.9662, 0.8775, 0.7613], ["O", 0.046, 0.1432, 0.4427], ["O", 0.359, 0.8519, 0.6631], ["O", 0.6355, 0.6482, 0.503], ["O", 0.7793, 0.4831, 0.6422], ["O", 0.2348, 0.6724, 0.4424], ["Ta", 0.5848, 0.2663, 0.3226], ["Ta", 0.5791, 0.4446, 0.7732], ["Ta", 0.6546, 0.9208, 0.7939], ["O", 0.8946, 0.5254, 0.3866], ["Sn", 0.2848, 0.7387, 0.7275], ["Ta", 0.4409, 0.9707, 0.2953], ["O", 0.4104, 0.6256, 0.6517], ["O", 0.6537, 0.0855, 0.7837], ["O", 0.0339, 0.4771, 0.507], ["Ta", 0.5948, 0.7805, 0.4877], ["O", 0.4202, 0.0798, 0.3577], ["O", 0.6325, 0.4365, 0.2913], ["O", 0.033, 0.2577, 0.8912], ["O", 0.2016, 0.8298, 0.7631], ["O", 0.9925, 0.2205, 0.5339], ["O", 0.0247, 0.8191, 0.8432], ["O", 0.4928, 0.7394, 0.429], ["O", 0.6716, 0.5778, 0.3799], ["O", 0.3977, 0.8201, 0.3444], ["O", 0.4355, 0.3047, 0.3418], ["O", 0.2498, 0.8978, 0.2793], ["O", 0.7489, 0.9473, 0.4807], ["O", 0.4903, 0.8526, 0.7427], ["O", 0.9591, 0.9835, 0.6356], ["O", 0.8481, 0.0369, 0.3007], ["Ta", 0.9765, 0.525, 0.6571], ["O", 0.5853, 0.5014, 0.707], ["O", 0.0167, 0.6926, 0.628], ["H", 0.7616, 0.9745, 0.2088], ["H", 0.3977, 0.5292, 0.2464], ["H", 0.2929, 0.4059, 0.277], ["H", 0.5661, 0.882, 0.2332], ["H", 0.3718, 0.1322, 0.8376], ["H", 0.8306, 0.7929, 0.915], ["H", 0.2115, 0.4433, 0.8945], ["H", 0.9764, 0.2175, 0.9206]]}, "structure_after_r2scan": {"lattice_angstrom": [[11.424, 0.0, 0.0], [-5.712, 9.894, 0.0], [0.0, 0.0, 26.2]], "sites_fractional": [["W", 0.1586, 0.6832, 0.0618], ["Se", 0.826, 0.3504, 0.9984], ["Se", 0.8245, 0.3506, 0.1261], ["W", 0.3258, 0.0168, 0.0616], ["Se", 0.9924, 0.683, 0.9976], ["Se", 0.9929, 0.6835, 0.1258], ["W", 0.1597, 0.1825, 0.0624], ["Se", 0.8263, 0.8509, 0.9996], ["Se", 0.8281, 0.8483, 0.1248], ["W", 0.3253, 0.5166, 0.0617], ["Se", 0.9909, 0.1824, 0.0005], ["Se", 0.9924, 0.1831, 0.1264], ["W", 0.4913, 0.8494, 0.062], ["Se", 0.1575, 0.5155, 0.9985], ["Se", 0.1596, 0.5176, 0.126], ["W", 0.4923, 0.3499, 0.0617], ["Se", 0.16, 0.0174, 0.9976], ["Se", 0.1599, 0.016, 0.126], ["W", 0.6579, 0.6821, 0.062], ["Se", 0.3248, 0.3494, 0.998], ["Se", 0.3262, 0.3503, 0.1256], ["W", 0.824, 0.0162, 0.0629], ["Se", 0.4921, 0.6833, 0.998], ["Se", 0.4915, 0.6827, 0.1257], ["W", 0.6586, 0.184, 0.0619], ["Se", 0.3254, 0.8495, 0.9978], ["Se", 0.3248, 0.85, 0.1256], ["W", 0.8257, 0.5173, 0.0619], ["Se", 0.4925, 0.1836, 0.9978], ["Se", 0.4917, 0.1835, 0.1257], ["W", 0.9951, 0.8502, 0.0616], ["Se", 0.6589, 0.5168, 0.9979], ["Se", 0.6585, 0.516, 0.1258], ["W", 0.9918, 0.3507, 0.0628], ["Se", 0.6584, 0.0165, 0.9984], ["Se", 0.6567, 0.0174, 0.1255], ["Ta", 0.2567, 0.249, 0.7433], ["O", 0.8444, 0.7478, 0.6791], ["O", 0.4978, 0.1029, 0.6962], ["O", 0.7744, 0.5811, 0.812], ["O", 0.3199, 0.0284, 0.8475], ["Ta", 0.0658, 0.8386, 0.3097], ["O", 0.1447, 0.9302, 0.6618], ["O", 0.7215, 0.4351, 0.5025], ["O", 0.5425, 0.5158, 0.6192], ["O", 0.7599, 0.1958, 0.6871], ["O", 0.844, 0.7428, 0.452], ["Ta", 0.8551, 0.6684, 0.392], ["O", 0.3099, 0.5452, 0.8877], ["Ta", 0.6033, 0.0159, 0.6854], ["O", 0.3134, 0.622, 0.7759], ["Ta", 0.0345, 0.1947, 0.8164], ["O", 0.2223, 0.3853, 0.6049], ["O", 0.6178, 0.0687, 0.3275], ["Ta", 0.326, 0.6508, 0.3861], ["Ta", 0.1495, 0.6713, 0.507], ["O", 0.327, 0.2373, 0.6714], ["O", 0.2537, 0.0687, 0.7412], ["Ta", 0.3711, 0.4807, 0.6452], ["O", 0.1438, 0.0181, 0.3426], ["O", 0.4836, 0.8847, 0.2447], ["Sn", 0.1893, 0.2486, 0.4825], ["O", 0.6746, 0.327, 0.7859], ["O", 0.1323, 0.097, 0.8199], ["O", 0.4836, 0.133, 0.2701], ["O", 0.3276, 0.4314, 0.7124], ["O", 0.9979, 0.6891, 0.5074], ["Ta", 0.0995, 0.4018, 0.5547], ["O", 0.7734, 0.7797, 0.8804], ["O", 0.2057, 0.3415, 0.7945], ["O", 0.2711, 0.1885, 0.5338], ["O", 0.8627, 0.7901, 0.3412], ["O", 0.0495, 0.7689, 0.3774], ["O", 0.9632, 0.8564, 0.2552], ["Ta", 0.2954, 0.0401, 0.5283], ["O", 0.3648, 0.076, 0.5984], ["O", 0.2386, 0.4315, 0.503], ["O", 0.9383, 0.2845, 0.7876], ["Ta", 0.0057, 0.8506, 0.6129], ["O", 0.7316, 0.789, 0.774], ["O", 0.5212, 0.5419, 0.8158], ["Ta", 0.4136, 0.6172, 0.8285], ["Sn", 0.7848, 0.8339, 0.2791], ["Ta", 0.1722, 0.9448, 0.8016], ["O", 0.2106, 0.615, 0.5689], ["O", 0.2535, 0.0187, 0.4535], ["Sn", 0.8688, 0.1136, 0.4726], ["Ta", 0.2856, 0.1126, 0.3894], ["O", 0.6137, 0.6576, 0.2924], ["O", 0.5716, 0.9505, 0.62], ["O", 0.3837, 0.5324, 0.3591], ["O", 0.4802, 0.7619, 0.5417], ["O", 0.8381, 0.1553, 0.4003], ["O", 0.7558, 0.1934, 0.4912], ["Sn", 0.7995, 0.6288, 0.5144], ["O", 0.2982, 0.2664, 0.4228], ["Ta", 0.8146, 0.1595, 0.332], ["Ta", 0.795, 0.2803, 0.7526], ["O", 0.8918, 0.4538, 0.72], ["Ta", 0.6469, 0.2627, 0.4745], ["O", 0.9868, 0.624, 0.2941], ["Ta", 0.854, 0.7651, 0.8199], ["Ta", 0.7181, 0.584, 0.6479], ["O", 0.3711, 0.4178, 0.2666], ["O", 0.055, 0.1439, 0.7324], ["O", 0.613, 0.2612, 0.4059], ["O", 0.141, 0.5469, 0.3611], ["Ta", 0.5275, 0.4986, 0.3315], ["O", 0.7709, 0.3186, 0.3226], ["O", 0.4222, 0.2998, 0.7805], ["O", 0.8514, 0.0273, 0.8174], ["Sn", 0.3807, 0.7898, 0.598], ["O", 0.69, 0.8601, 0.2199], ["O", 0.8151, 0.7029, 0.5839], ["O", 0.9863, 0.3982, 0.6125], ["Ta", 0.3292, 0.0714, 0.6685], ["O", 0.2894, 0.8505, 0.5396], ["O", 0.4861, 0.1429, 0.5057], ["O", 0.1037, 0.9301, 0.5548], ["O", 0.9766, 0.3215, 0.3107], ["O", 0.5399, 0.8031, 0.835], ["Sn", 0.9169, 0.9509, 0.7074], ["Ta", 0.9647, 0.4819, 0.3344], ["O", 0.7491, 0.9658, 0.7121], ["O", 0.1492, 0.5898, 0.6894], ["O", 0.9846, 0.8782, 0.763], ["O", 0.0273, 0.1081, 0.4482], ["O", 0.3383, 0.8618, 0.662], ["O", 0.6194, 0.6192, 0.5082], ["O", 0.7832, 0.4722, 0.6355], ["O", 0.2401, 0.6839, 0.4463], ["Ta", 0.5712, 0.2454, 0.3279], ["Ta", 0.6021, 0.4446, 0.7798], ["Ta", 0.677, 0.9239, 0.7858], ["O", 0.8799, 0.5115, 0.3926], ["Sn", 0.298, 0.7442, 0.7249], ["Ta", 0.4285, 0.9533, 0.2976], ["O", 0.4017, 0.6546, 0.6453], ["O", 0.6718, 0.0878, 0.7756], ["O", 0.0316, 0.4786, 0.5066], ["Ta", 0.5841, 0.7552, 0.491], ["O", 0.4057, 0.058, 0.3612], ["O", 0.6183, 0.4157, 0.296], ["O", 0.0535, 0.2623, 0.8837], ["O", 0.2208, 0.8257, 0.7703], ["O", 0.9951, 0.22, 0.5323], ["O", 0.0298, 0.8185, 0.8469], ["O", 0.4861, 0.7202, 0.4314], ["O", 0.6556, 0.5595, 0.3837], ["O", 0.3908, 0.8, 0.3453], ["O", 0.4247, 0.2841, 0.3486], ["O", 0.237, 0.8785, 0.2838], ["O", 0.7379, 0.9237, 0.4875], ["O", 0.5061, 0.8609, 0.7333], ["O", 0.9494, 0.9755, 0.6328], ["O", 0.8302, 0.0178, 0.3039], ["Ta", 0.9833, 0.5236, 0.6563], ["O", 0.6285, 0.5058, 0.714], ["O", 0.0238, 0.6867, 0.6237], ["H", 0.745, 0.9502, 0.2066], ["H", 0.3881, 0.4827, 0.2398], ["H", 0.2811, 0.3888, 0.2793], ["H", 0.5594, 0.8688, 0.2348], ["H", 0.3584, 0.1218, 0.8571], ["H", 0.8035, 0.8325, 0.9113], ["H", 0.2213, 0.4647, 0.8911], ["H", 0.0171, 0.2233, 0.9168]]}, "definitions": "The barrier for holes is the channel's valence edge less the insulator's, and that for electrons is the insulator's conduction edge less the channel's. By our own rule, the glass's valence edge passes over one filled level for every 20 anions, which in oxides usually puts it 0.2 to 0.7 eV under the highest, and with nitrogen can put it further. Its conduction edge passes over up to as many empty levels that are spread over fewer than ten atoms.", "run_times": ["r²SCAN and HSE06 on the channel in our DFT code, 2 runs (3 to 12 atoms): 24 to 45 s each on 16 vCPUs (AMD EPYC, Intel Xeon).", "melt, quench and vibrations of the glass with PET-MAD, 6 runs (102 atoms): 1,442 to 3,278 s each on 4 vCPUs (AMD EPYC, Intel Xeon).", "r²SCAN relaxation of the glass in our DFT code, 6 runs (102 atoms): 139 to 567 s each on 16 vCPUs (AMD EPYC).", "levels of the glass in our DFT code, once with HSE06 and twice with dielectric-dependent PBE0, 6 runs (102 atoms): 255 to 603 s each on 16 vCPUs (AMD EPYC).", "melt and quench of the film with PET-MAD, 16 runs (131 atoms): 1,231 to 3,398 s each on 4 vCPUs (AMD EPYC, Intel Xeon).", "relaxation of the sheet on the film with PET-MAD and D3, 16 runs (167 atoms): 422 to 732 s each on 4 vCPUs (AMD EPYC).", "r²SCAN+rVV10 relaxation of the stack in our DFT code, 16 runs (167 atoms): 86 to 180 s each on 16 vCPUs (AMD EPYC, Intel Xeon)."]}